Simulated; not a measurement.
{"formula": "InTiS2", "space_group": "R-3m", "property": "optical response and colour of a metal", "method": {"name": "r²SCAN", "program": "dft", "known_error": "In our tests on 21 metals, its reflectance near 633 nm missed the measured one by 4 percentage points in the median, but by 19 to 28 in copper, TiN and AuAl₂, and in an earlier test by 38 in VN."}, "notes": ["The spectrum is that of independent particles, without local fields or spin–orbit coupling. The free electrons' damping isn't calculated, but taken as 0.1 eV. The transitions between bands are smeared by 0.1 eV, and their lifetimes, which would smooth peaks and dips, are left out.", "The lowest plasmon is taken as the first energy at which ε₁ rises through zero with an ε₂ under 2, or under 5 if that zero is sharp. The strongest peak of energy loss can lie far higher."], "values": {"unscreened_plasma_energy_of_free_electrons_eV": 4.49, "least_unscreened_plasma_energy_over_polarisations_eV": 2.24, "polarisation_of_plasmon_and_onset": "across c", "lowest_plasmon_eV": 7.78, "interband_onset_eV": null, "reflectance_percent": {"450 nm": 45, "550 nm": 54, "633 nm": 55, "650 nm": 55}, "permittivity_at_633_nm": {"ε1": -3.6, "ε2": 11}, "interband_ε2": {"0.5 eV": 22, "0.75 eV": 24, "1 eV": 29, "1.25 eV": 17, "1.5 eV": 12, "2 eV": 10, "3 eV": 4.0, "5 eV": 8.7}, "plasmonic_quality_−ε1/ε2_at_633_nm": 0.34, "colour_CIELAB": {"L*": 78, "a*": -2, "b*": 9, "C*": 9}, "sunlight_absorbed_by_an_opaque_piece_percent": 44, "daylight_through_a_10_nm_film_percent": 40, "width_of_hyperbolic_range_eV": 0.34, "absorption_of_a_small_sphere_in_water_um2_per_um3": {"400 to 700 nm": 33, "700 to 1350 nm": 4.9}, "mean_interband_ε2_from_800_to_2500_nm": 21}, "structure": {"cell": {"a": 3.386, "c": 25.791}, "sites": [["In", "3a", 0, 0, 0], ["Ti", "3b", 0, 0, 0.5], ["S", "6c", 0, 0, 0.1111]], "relaxed_in": "r²SCAN", "starting_structure": "a calculated one from the Alexandria database"}, "ground_state": {"method": "r²SCAN", "program": "dft", "energy_above_hull_meV_per_atom": 19, "magnetic_order": "none"}, "notes_on_the_results": {"notes": ["A reflectance is a flat surface's at normal incidence, and the colour is that of its mirror reflection in daylight. They and ε are means over polarisations. The film is free-standing, and the sunlight is AM1.5G. The sphere is far smaller than the wavelength, and a value for a range is a mean over photon energy.", "The crystal is so anisotropic that the film is calculated from the whole tensor of ε, and not from its mean. The film's value is the daylight that passes through flat grains which are much wider than the wavelength, averaged over all their orientations, for unpolarised light that falls face on. A single crystal 10 nm thick would pass 37 to 44%, depending on its orientation. A film whose grains are far smaller than its thickness would pass 40%, by Bruggeman's effective medium. We haven't tested either model of the grains against a measured film, and grains of a size between them can give a value outside both.", "The free electrons' plasma energy is 4.49 eV (5.3 across c and 2.2 along c). The plasmon is given for light polarised across c, where the crystal conducts best. That polarisation's ε₁ first rises through zero at 3.19 eV, but with an ε₂ of 3.0 that is too damped to count as a plasmon. With such a loss a zero counts only if its width is under a fifth of its energy, and this one's width is 0.70 eV. The lowest zero that is sharp, or has little loss, is the plasmon at 7.78 eV. By axis, the lowest plasmons are: 7.78 eV (a zero at 3.19 eV is too damped) across c and none under 8 eV (a zero at 0.57 eV is too damped) along c.", "Up to 8 eV, the mean ε₂ of the transitions between bands has local peaks of 29 at 1.0 eV and 8.9 at 4.8 eV. For light polarised across c, the ε₂ of the transitions between bands is already over 1 at 0.3 eV, the lowest energy that is looked at, so no onset is given. A clear window, in which it stays under 1 just above the plasmon, is looked for only where the plasmon lies under 5 eV.", "At 633 nm, by axis, ε is −8.7 + 11i across c and 6.7 + 10i along c. Depending on the polarisation, it reflects 64% across c and 36% along c, a contrast of 28 points.", "Between 0.5 and 5 eV, a small sphere of it in water absorbs with its most prominent peak at 2.92 eV, where its cross-section for each volume is 58 μm² per μm³ and ε is −2.2 + 3.6i for the polarisation that absorbs most. The sphere's plasmon needs ε₁ near −3.5 and a small ε₂.", "From 1.28 eV to 1.62 eV the crystal is hyperbolic: ε₁ is negative for one polarisation and positive for another, and in both larger in size than ε₂. The loss matters least at 1.52 eV, where ε is −16 + 14i across c and 18 + 7.8i along c. Its lower end is set by the negative ε₁, and just beyond it ε is −23 + 23i across c. Its upper end is set by the positive ε₁, and just beyond it ε is 15 + 15i along c.", "The remaining notes are on the crystal's structure and ground state.", "The crystal's relaxation began in space group P1 with 4 atoms in the primitive cell, and ended within 0.03 Å of the higher symmetry of space group R-3m."]}, "run_times": {"this_property": ["r²SCAN single point with independent-particle optics (4 atoms, 728 k-points, 364-point k-mesh for the optics, 50 bands, k·p interpolation between the k-points): 68 s on 4 vCPUs (Intel Xeon)."]}}